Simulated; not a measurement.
{"formula": "Hg(NO3)(OH)", "space_group": "P2_1/c", "property": "point defect", "of": {"defect": "O vacancy", "site": ["O", "4e", 0.4434, 0.2005, 0.4961]}, "method": {"name": "r²SCAN+rVV10 supercell at one k-point, searched from several starting structures in PBEsol, corrected for its size, and set against HSE06's band edges", "program": "VASP 6.6.1, with our DFT code for the band edges and the permittivity, and pydefect 0.10.1 for the correction", "known_error": "Seven anion vacancies' levels were 0.6 eV from measured ones on average; formation energies were 0.5 eV off for Schottky and Frenkel pairs, nearly all in halides, and a like calculation of neutral oxygen vacancies was 0.8 eV off."}, "notes": ["The remaining notes are on the crystal's structure and ground state.", "The gap in r²SCAN+rVV10 is typically 20 to 30% too narrow, by our tests."], "caution": "Some of these results are doubtful; see the notes after them.", "structure": {"cell": {"a": 6.517, "b": 7.163, "c": 7.621, "beta": 114.42}, "sites": [["Hg", "4e", 0.004, 0.1311, 0.2725], ["N", "4e", 0.4135, 0.159, 0.0811], ["H", "4e", 0.2754, 0.6358, 0.9502], ["O", "4e", 0.1095, 0.6305, 0.9024], ["O", "4e", 0.213, 0.1049, 0.0384], ["O", "4e", 0.4266, 0.5722, 0.2977], ["O", "4e", 0.4434, 0.2005, 0.4961]], "relaxed_in": "r²SCAN+rVV10", "starting_structure": "a calculated one from the Materials Project"}, "values": {"host_band_gap_eV": 3.78, "stable_charges": [2, 1, 0], "further_charges_may_be_stable": true, "transition_levels": [{"charges": "+2/+1", "above_valence_band_eV": 0.36, "below_conduction_band_eV": 3.42}, {"charges": "+1/0", "above_valence_band_eV": 1.41, "below_conduction_band_eV": 2.37}], "formation_energy_with_fermi_level_at_valence_band_top_eV": {"+2": -0.55, "+1": -0.19, "0": 1.22}, "formation_energy_with_fermi_level_in_mid_gap_eV": 1.22, "growth_for_these_energies": {"chemical_potentials_from_elements_at_0_K_eV": {"O": -0.16}, "in_equilibrium_with": ["N₂ gas at 1000 K and 1 bar", "solid H₂O from the Materials Project", "solid HgO from the Materials Project"]}, "unpaired_electrons": {"+2": 0, "+1": 1, "0": 0}, "capture_of_a_carrier": {"charge_before": 1, "captures": "electron", "zero_phonon_line_eV": 2.37, "relaxation_energy_eV": 1.31, "mean_phonon_energy_meV": 95, "huang_rhys_factor": null, "classical_barrier_to_nonradiative_capture_eV": 0.22, "emission_peak_if_radiative_eV": 1.07, "emission_width_at_300_K_eV": 0.85}}, "ground_state": {"method": "r²SCAN+rVV10", "program": "our DFT code", "energy_above_hull_meV_per_atom": 0, "magnetic_order": "none"}, "notes_on_the_results": {"notes": ["Charges from +2 to 0 were calculated, in a supercell of 84 atoms whose images lie 9.7 Å apart. There, at one mean-value k-point, away from Γ, VASP relaxed seven defect structures with PBEsol, and then, with r²SCAN+rVV10, the best at each charge that the defect held. A relaxation stops, often at its first step in the second functional, once it is predicted to gain under 4 meV more in the first or 8 meV in the second, and that gain is counted. One that runs out of steps may have up to 50 meV left. The size correction (after Kumagai and Oba) uses a static permittivity of 6.5 to 9.4 by axis. Of two sites it is on the one that is lowest at a charge of +2, by 0.11 eV in PBEsol. Its other charges were started only there, and on another site its levels may differ. Of the four sites that O has, only three were calculated.", "Aligned by the mean electrostatic potential, HSE06's valence-band top lies 0.87 eV below r²SCAN+rVV10's, and its conduction-band bottom 0.54 eV above r²SCAN+rVV10's, whose gap is 2.37 eV with the supercell's settings. These values leave out spin–orbit coupling, which narrows the ground state's gap by 0.03 eV. Unless it is said below, a deep level stays put while those edges move, so its depth changes by that edge's shift.", "At a charge of +2, its nearest N (at first 1.25 Å away) moves about 0.65 Å outwards. At a charge of +1, with one unpaired electron and 91% of the atoms' spin on one N and two O, one O atom nearby moves 1.9 Å, into the empty site (so that the vacancy is then on that atom's site), and then has 1 N at 1.21 Å. At a charge of 0, its nearest N (at first 1.25 Å away) moves about 0.25 Å inwards.", "By these energies the crystal can't form from H₂, N₂ and O₂ at 1000 K and 1 bar (−0.71 eV for H, −1.03 eV for N and −1.10 eV for O), so the growth that needs the least of those gases is taken, whether or not it is the best.", "At a charge of +1 the defect can capture an electron from the conduction-band bottom, which frees 2.37 eV. The atoms then move, by 8.4 amu^½ Å in mass-weighted distance, and give 1.31 eV to phonons, so the emission peaks at 1.07 eV. Of that relaxation, 0.33 eV is the correction for the cell's size, mostly for the ions' polarisation beyond it. The motion and its forces are only those within the cell. By the forces that set off that motion, the phonons' mean energy is 95 meV, and so the Huang–Rhys factor is 14. That makes the band 0.83 eV wide at half its height in the cold, and 0.85 eV at 300 K. The two states' parabolas cross 0.22 eV up, which is the classical barrier to capture without light. Any error in HSE06's gap passes into these energies. Stiff modes rule the phonons' mean energy, and far softer ones the atoms' motion, so that Huang–Rhys factor can't be trusted. In our tests in GaN, this method's emission peaks were 0.15 to 0.9 eV too low.", "It didn't settle on every site, so a lower one may have been missed. No run was made at a negative charge, since the search stops where PBEsol shows no level of the defect's own for more electrons, so such a state isn't ruled out.", "With the Fermi level less than 0.27 eV above the valence-band top its energy is below zero, so it would form until it had pushed the Fermi level back.", "The level (+2/+1) lies inside r²SCAN's own valence band, and would leave the gap if it moved with that edge to HSE06's. By this method, the last hole at a charge of +2 is bound hardly more deeply, if at all, than one that traps itself in the perfect crystal, which gains 0.84 eV with its self-interaction avoided. So it may belong or pass to the host, and that charge may not be stable. At a charge of +1 the vacancy has moved from the site that is named to a neighbouring one, which may be of another kind. Only the nearest neighbours are listed, so longer bonds may be left out. HSE06 often makes so wide a gap too narrow, by a few tenths of an eV or, in the widest, by over 2 eV, so levels may lie further from one edge or both than is given, and one just inside the true gap may be missed. The edges' error also passes into the formation energies of charged states, and of those with a shallow or localised carrier."]}, "run_times": {"this_property": ["Our DFT code, r²SCAN single point (28 atoms, 36 k-points): 7 s on 4 vCPUs (AMD EPYC 9R45).", "Our DFT code, r²SCAN single point (28 atoms, 120 k-points): 10 s on 16 vCPUs (AMD EPYC).", "Our DFT code, r²SCAN single point with band energies, 2 runs (28 atoms, 36 k-points): 8 s (bands at 16 k-points) and 14 s (bands at 92 k-points) on 16 vCPUs (AMD EPYC).", "Our DFT code, HSE06 single point with band energies (28 atoms, 36 k-points, bands at 1 k-point): 3.2 min on 16 vCPUs (Intel Xeon).", "Our DFT code, r²SCAN single point with band energies (28 atoms, 60 k-points, bands at 4 k-points): 12 s on 16 vCPUs (Intel Xeon).", "Our DFT code, r²SCAN DFPT Γ-point phonons, permittivity and Born charges with their ground state (28 atoms, 48 k-points, further k-points of its own for the field's response): 1.9 min on 16 vCPUs (Intel Xeon).", "pydefect, finite-size charge corrections, 9 runs: 2 to 4 s each on 4 vCPUs (AMD EPYC), summing to 24 s.", "Its runs, timed or not, include those on the perfect crystal, and any on an element, but not those behind its hull of competing phases."]}}